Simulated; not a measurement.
{"series": "ZrO2 with 2n Ga on cation sites and n anion vacancies, in a cell of 32 formula units, as a (001) film at 0% strain", "what_changes": "the number n", "about": "These values are gathered from the members' own records, and the series may have further members that aren't given here. A pair of members is compared in the methods that have both. The methods disagree on it if two put it in opposite orders, each by more than any stated margin, and it's otherwise too close to tell if one is within that margin. Signs are counted likewise. A percentage is null where the mean size is within the margin. Agreement between methods doesn't show that they're right.", "quantities": [{"quantity": "the monoclinic (P2₁/c) phase's energy over that of the polar phase in the film's named orientation, in meV per formula unit", "methods_and_checks": ["DFT, from structures that the learned potential PET-MAD proposed. Each semilocal functional has its own relaxations, and any other method is a single point on those of r²SCAN+rVV10. A film is a bulk cell, strained from its own composition's stress-free polar phase. This phase takes its lowest orientation on that plane in r²SCAN+rVV10, while the polar one that it's set against isn't turned. The other methods mostly keep that orientation, which needn't be their lowest. The nearest checks against measurements follow, for r²SCAN+rVV10. The tetragonal phase's energy over the monoclinic's at 0 K, against the heats of that change in hot HfO2 and ZrO2: 28% too high on 2 values (mark 30%); the change is 98% off. This missed our marks. Whether the dopants with which one lab found a high remanent polarisation (Y, La, Sr, Ba, Nd, Sm and Er) favour polar over monoclinic HfO2, at 6.25%, more than those with a low one (Al, Ga, In, Mg, Co and Ni): 42 of 42 pairs go the right way. This met our marks. The order within either group wasn't tested. Which way HfO2's phases move with more Y, Sr, Ba, Mg or Ce, against experiment: 5 of 6 go the right way. This met our marks. The wrong one is Mg's."], "members": [{"member": "n = 0 (Zr32O64)", "r²SCAN+rVV10": -30.3, "r²SCAN": -43.7, "PBEsol": -47.5, "LDA": -35.6, "HSE06": -52.7, "RPA@r²SCAN": -34.1}, {"member": "n = 1 (Zr30Ga2O63)", "r²SCAN+rVV10": -20.0, "r²SCAN": -32.7, "PBEsol": -37.4, "LDA": -24.9, "HSE06": -44.1}, {"member": "n = 2 (Zr28Ga4O62)", "note": "The polar phase isn't kept in LDA. Its own record lists a doubt. The cell that is listed as the polar phase is strongly distorted, and lies 33% of the way to the tetragonal phase.", "r²SCAN": -14.8, "PBEsol": -22.4, "HSE06": -20.5}]}, {"quantity": "the tetragonal (P4₂/nmc) phase's energy over that of the polar phase in the film's named orientation, in meV per formula unit", "methods_and_checks": ["DFT, from structures that the learned potential PET-MAD proposed. Each semilocal functional has its own relaxations, and any other method is a single point on those of r²SCAN+rVV10. A film is a bulk cell, strained from its own composition's stress-free polar phase. This phase takes its lowest orientation on that plane in r²SCAN+rVV10, while the polar one that it's set against isn't turned. The other methods mostly keep that orientation, which needn't be their lowest. The nearest checks against measurements follow, for r²SCAN+rVV10. The tetragonal phase's energy over the monoclinic's at 0 K, against the heats of that change in hot HfO2 and ZrO2: 28% too high on 2 values (mark 30%); the change is 98% off. This missed our marks. Whether the dopants with which one lab found a high remanent polarisation (Y, La, Sr, Ba, Nd, Sm and Er) favour polar over monoclinic HfO2, at 6.25%, more than those with a low one (Al, Ga, In, Mg, Co and Ni): 42 of 42 pairs go the right way. This met our marks. The order within either group wasn't tested. Which way HfO2's phases move with more Y, Sr, Ba, Mg or Ce, against experiment: 5 of 6 go the right way. This met our marks. The wrong one is Mg's."], "members": [{"member": "n = 0 (Zr32O64)", "r²SCAN+rVV10": 32.5, "r²SCAN": 34.5, "PBEsol": 32.9, "LDA": 22.7, "HSE06": 37.0, "RPA@r²SCAN": 35.2}, {"member": "n = 1 (Zr30Ga2O63)", "r²SCAN+rVV10": -0.5, "r²SCAN": 2.4, "PBEsol": 1.5, "LDA": -9.9, "HSE06": 4.4}, {"member": "n = 2 (Zr28Ga4O62)", "note": "The polar phase isn't kept in LDA. Its own record lists a doubt. The cell that is listed as the polar phase is strongly distorted, and lies 33% of the way to the tetragonal phase. The cell that is listed as tetragonal is so only on average. It has distorted with the cell's own period, and only 52% of the Hf and Zr that could have eight bonds keep them. An undistorted tetragonal phase would lie higher.", "r²SCAN": -17.0, "PBEsol": -20.5, "HSE06": -15.4}]}, {"quantity": "the best-oriented polar phase's energy over that of the polar phase in the film's named orientation, in meV per formula unit", "methods_and_checks": ["DFT, from structures that the learned potential PET-MAD proposed. Each semilocal functional has its own relaxations, and any other method is a single point on those of r²SCAN+rVV10. A film is a bulk cell, strained from its own composition's stress-free polar phase. This phase takes its lowest orientation on that plane in r²SCAN+rVV10, while the polar one that it's set against isn't turned. The other methods mostly keep that orientation, which needn't be their lowest. The nearest checks against measurements follow, for r²SCAN+rVV10. The tetragonal phase's energy over the monoclinic's at 0 K, against the heats of that change in hot HfO2 and ZrO2: 28% too high on 2 values (mark 30%); the change is 98% off. This missed our marks. Whether the dopants with which one lab found a high remanent polarisation (Y, La, Sr, Ba, Nd, Sm and Er) favour polar over monoclinic HfO2, at 6.25%, more than those with a low one (Al, Ga, In, Mg, Co and Ni): 42 of 42 pairs go the right way. This met our marks. The order within either group wasn't tested. Which way HfO2's phases move with more Y, Sr, Ba, Mg or Ce, against experiment: 5 of 6 go the right way. This met our marks. The wrong one is Mg's."], "members": [{"member": "n = 0 (Zr32O64)", "r²SCAN+rVV10": 0.0, "r²SCAN": 0.0, "PBEsol": 0.0, "LDA": 0.0, "HSE06": 0.0, "RPA@r²SCAN": 0.0}, {"member": "n = 1 (Zr30Ga2O63)", "r²SCAN+rVV10": 0.0, "r²SCAN": 0.0, "PBEsol": 0.0, "LDA": 0.0, "HSE06": 0.0}, {"member": "n = 2 (Zr28Ga4O62)", "note": "The polar phase isn't kept in LDA. Its own record lists a doubt. The cell that is listed as the polar phase is strongly distorted, and lies 33% of the way to the tetragonal phase. The cell that is listed as the best-oriented polar phase is strongly distorted, and lies 33% of the way to the tetragonal phase. In LDA, the best-oriented polar phase relaxed to a structure nearer to the tetragonal phase.", "r²SCAN+rVV10": 0.0, "r²SCAN": 0.0, "PBEsol": 0.0, "HSE06": 0.0}], "agreement": {"margin": 2.0, "all methods": {"on_each_member's_sign": {"agree": 0, "disagree": 0, "too_close_to_tell": 3}, "on_each_pair's_order": {"agree": 0, "disagree": 0, "too_close_to_tell": 3}}, "r²SCAN against r²SCAN+rVV10": {"on_each_member's_sign": {"agree": 0, "disagree": 0, "too_close_to_tell": 3}, "on_each_pair's_order": {"agree": 0, "disagree": 0, "too_close_to_tell": 3}, "mean_difference": 0.0, "mean_absolute_difference_as_percent_of_the_mean_size": null, "mean_absolute_difference_in_changes_between_members_as_percent_of_their_mean_size": null}, "PBEsol against r²SCAN+rVV10": {"on_each_member's_sign": {"agree": 0, "disagree": 0, "too_close_to_tell": 3}, "on_each_pair's_order": {"agree": 0, "disagree": 0, "too_close_to_tell": 3}, "mean_difference": 0.0, "mean_absolute_difference_as_percent_of_the_mean_size": null, "mean_absolute_difference_in_changes_between_members_as_percent_of_their_mean_size": null}, "HSE06 against r²SCAN+rVV10": {"on_each_member's_sign": {"agree": 0, "disagree": 0, "too_close_to_tell": 3}, "on_each_pair's_order": {"agree": 0, "disagree": 0, "too_close_to_tell": 3}, "mean_difference": 0.0, "mean_absolute_difference_as_percent_of_the_mean_size": null, "mean_absolute_difference_in_changes_between_members_as_percent_of_their_mean_size": null}, "LDA against r²SCAN+rVV10": {"on_each_member's_sign": {"agree": 0, "disagree": 0, "too_close_to_tell": 2}, "on_each_pair's_order": {"agree": 0, "disagree": 0, "too_close_to_tell": 1}, "mean_difference": 0.0, "mean_absolute_difference_as_percent_of_the_mean_size": null, "mean_absolute_difference_in_changes_between_members_as_percent_of_their_mean_size": null}}}, {"quantity": "the polar phase's gap, in eV", "methods_and_checks": ["DFT, from structures that the learned potential PET-MAD proposed. Each semilocal functional has its own relaxations, and any other method is a single point on those of r²SCAN+rVV10. A film is a bulk cell, strained from its own composition's stress-free polar phase. The gap counts a defect's level. The nearest checks against measurements follow. The HSE06 gap, against a film of Hf0.5Zr0.5O2: 6% too high on 1 value (mark 10%). This met our marks."], "members": [{"member": "n = 0 (Zr32O64)", "r²SCAN+rVV10": 4.4, "r²SCAN": 4.4, "PBEsol": 3.87, "LDA": 3.9, "HSE06": 5.52, "G₀W₀@r²SCAN": 5.76}, {"member": "n = 1 (Zr30Ga2O63)", "r²SCAN+rVV10": 4.02, "r²SCAN": 4.04, "PBEsol": 3.57, "LDA": 3.6, "HSE06": 5.14}, {"member": "n = 2 (Zr28Ga4O62)", "note": "The polar phase isn't kept in LDA. Its own record lists a doubt. The cell that is listed as the polar phase is strongly distorted, and lies 33% of the way to the tetragonal phase.", "r²SCAN+rVV10": 4.27, "r²SCAN": 4.29, "PBEsol": 3.76, "HSE06": 5.4}], "agreement": {"margin": 0.03, "all methods": {"on_each_member's_sign": {"agree": 3, "disagree": 0}, "on_each_pair's_order": {"agree": 3, "disagree": 0}}, "r²SCAN against r²SCAN+rVV10": {"on_each_member's_sign": {"agree": 3, "disagree": 0}, "on_each_pair's_order": {"agree": 3, "disagree": 0}, "mean_difference": 0.0133, "mean_absolute_difference_as_percent_of_the_mean_size": 0.3, "mean_absolute_difference_in_changes_between_members_as_percent_of_their_mean_size": 5.3}, "PBEsol against r²SCAN+rVV10": {"on_each_member's_sign": {"agree": 3, "disagree": 0}, "on_each_pair's_order": {"agree": 3, "disagree": 0}, "mean_difference": -0.497, "mean_absolute_difference_as_percent_of_the_mean_size": 11.7, "mean_absolute_difference_in_changes_between_members_as_percent_of_their_mean_size": 21.1}, "HSE06 against r²SCAN+rVV10": {"on_each_member's_sign": {"agree": 3, "disagree": 0}, "on_each_pair's_order": {"agree": 3, "disagree": 0}, "mean_difference": 1.12, "mean_absolute_difference_as_percent_of_the_mean_size": 26.6, "mean_absolute_difference_in_changes_between_members_as_percent_of_their_mean_size": 2.6}, "LDA against r²SCAN+rVV10": {"on_each_member's_sign": {"agree": 2, "disagree": 0}, "on_each_pair's_order": {"agree": 1, "disagree": 0}, "mean_difference": -0.46, "mean_absolute_difference_as_percent_of_the_mean_size": 10.9, "mean_absolute_difference_in_changes_between_members_as_percent_of_their_mean_size": 21.1}}}, {"quantity": "the barrier to uniform reversal across the cation planes, in meV per formula unit", "methods_and_checks": ["DFT, from structures that the learned potential PET-MAD proposed. Each semilocal functional has its own relaxations, and any other method is a single point on those of r²SCAN+rVV10. A film is a bulk cell, strained from its own composition's stress-free polar phase. A barrier is its top over the starting state, so it leaves out the larger climb from any lower structure on the way. Barriers have no measured values. The nearest checks against measurements follow, for r²SCAN+rVV10. The steepest slope of a uniform reversal's energy against its polarisation, on the route where it's least, against the coercive fields along c of (111) HfO2 films with Ce, Y or Zr: 7.7 times as large on 5 values (mark 50%). This missed our marks. Films switch by nuclei and moving walls."], "members": [{"member": "n = 0 (Zr32O64)", "r²SCAN+rVV10": 131.6, "r²SCAN": 145.5, "PBEsol": 137.2, "LDA": 133.0, "HSE06": 166.8, "RPA@r²SCAN": 146.4}, {"member": "n = 1 (Zr30Ga2O63)", "r²SCAN+rVV10": 128.8, "r²SCAN": 143.3, "PBEsol": 130.3, "LDA": 125.3, "HSE06": 163.0}, {"member": "n = 2 (Zr28Ga4O62)", "note": "No value, as the reversed state relaxed to a structure nearer to the tetragonal phase."}], "agreement": {"margin": 2.0, "all methods": {"on_each_member's_sign": {"agree": 2, "disagree": 0}, "on_each_pair's_order": {"agree": 1, "disagree": 0}}, "r²SCAN against r²SCAN+rVV10": {"on_each_member's_sign": {"agree": 2, "disagree": 0}, "on_each_pair's_order": {"agree": 1, "disagree": 0}, "mean_difference": 14.2, "mean_absolute_difference_as_percent_of_the_mean_size": 10.9, "mean_absolute_difference_in_changes_between_members_as_percent_of_their_mean_size": 21.4}, "PBEsol against r²SCAN+rVV10": {"on_each_member's_sign": {"agree": 2, "disagree": 0}, "on_each_pair's_order": {"agree": 1, "disagree": 0}, "mean_difference": 3.55, "mean_absolute_difference_as_percent_of_the_mean_size": 2.7, "mean_absolute_difference_in_changes_between_members_as_percent_of_their_mean_size": 146.4}, "LDA against r²SCAN+rVV10": {"on_each_member's_sign": {"agree": 2, "disagree": 0}, "on_each_pair's_order": {"agree": 1, "disagree": 0}, "mean_difference": -1.05, "mean_absolute_difference_as_percent_of_the_mean_size": 1.9, "mean_absolute_difference_in_changes_between_members_as_percent_of_their_mean_size": 175.0}, "HSE06 against r²SCAN+rVV10": {"on_each_member's_sign": {"agree": 2, "disagree": 0}, "on_each_pair's_order": {"agree": 1, "disagree": 0}, "mean_difference": 34.7, "mean_absolute_difference_as_percent_of_the_mean_size": 26.7, "mean_absolute_difference_in_changes_between_members_as_percent_of_their_mean_size": 35.7}}}, {"quantity": "the barrier on the lowest free path found, in meV per formula unit", "methods_and_checks": ["DFT, from structures that the learned potential PET-MAD proposed. Each semilocal functional has its own relaxations, and any other method is a single point on those of r²SCAN+rVV10. A film is a bulk cell, strained from its own composition's stress-free polar phase. A barrier is its top over the starting state, so it leaves out the larger climb from any lower structure on the way. On a free path the rows of atoms needn't reverse in step, so its barrier depends on the cell's size. The main method is r²SCAN+rVV10. The other methods have only the saddle that is highest in the main one. Barriers have no measured values. The nearest checks against measurements follow, for r²SCAN+rVV10. The steepest slope of a uniform reversal's energy against its polarisation, on the route where it's least, against the coercive fields along c of (111) HfO2 films with Ce, Y or Zr: 7.7 times as large on 5 values (mark 50%). This missed our marks. Films switch by nuclei and moving walls."], "members": [{"member": "n = 0 (Zr32O64)", "r²SCAN+rVV10": 33.6, "r²SCAN": 34.6, "PBEsol": 30.7, "LDA": 32.9, "HSE06": 37.9}, {"member": "n = 1 (Zr30Ga2O63)", "note": "Not every route had a reversed state to search towards.", "r²SCAN+rVV10": 22.7, "r²SCAN": 20.4, "PBEsol": 22.7, "LDA": 24.4, "HSE06": 19.6}, {"member": "n = 2 (Zr28Ga4O62)", "note": "No value, for a reason that its own record gives."}], "agreement": {"margin": 2.0, "all methods": {"on_each_member's_sign": {"agree": 2, "disagree": 0}, "on_each_pair's_order": {"agree": 1, "disagree": 0}}, "r²SCAN against r²SCAN+rVV10": {"on_each_member's_sign": {"agree": 2, "disagree": 0}, "on_each_pair's_order": {"agree": 1, "disagree": 0}, "mean_difference": -0.65, "mean_absolute_difference_as_percent_of_the_mean_size": 5.9, "mean_absolute_difference_in_changes_between_members_as_percent_of_their_mean_size": 30.3}, "PBEsol against r²SCAN+rVV10": {"on_each_member's_sign": {"agree": 2, "disagree": 0}, "on_each_pair's_order": {"agree": 1, "disagree": 0}, "mean_difference": -1.45, "mean_absolute_difference_as_percent_of_the_mean_size": 5.2, "mean_absolute_difference_in_changes_between_members_as_percent_of_their_mean_size": 26.6}, "LDA against r²SCAN+rVV10": {"on_each_member's_sign": {"agree": 2, "disagree": 0}, "on_each_pair's_order": {"agree": 1, "disagree": 0}, "mean_difference": 0.5, "mean_absolute_difference_as_percent_of_the_mean_size": 4.3, "mean_absolute_difference_in_changes_between_members_as_percent_of_their_mean_size": 22.0}, "HSE06 against r²SCAN+rVV10": {"on_each_member's_sign": {"agree": 2, "disagree": 0}, "on_each_pair's_order": {"agree": 1, "disagree": 0}, "mean_difference": 0.6, "mean_absolute_difference_as_percent_of_the_mean_size": 13.1, "mean_absolute_difference_in_changes_between_members_as_percent_of_their_mean_size": 67.9}}}, {"quantity": "the polarisation that reverses across the cation planes, in μC/cm²", "methods_and_checks": ["DFT, from structures that the learned potential PET-MAD proposed. Each semilocal functional has its own relaxations, and any other method is a single point on those of r²SCAN+rVV10. A film is a bulk cell, strained from its own composition's stress-free polar phase. The nearest checks against measurements follow, for r²SCAN+rVV10. The polarisation by the tetragonal route, against spontaneous ones inferred from Y-doped HfO2 films: 12% off on 3 values (mark 20%). This met our marks. That polarisation, against √3 times the remanent one of (111) HfO2 films with Ce, Y or Zr: 2.1 times as large on 5 values (mark 20%); the changes are 46% off; 2 of 2 go the right way. This missed our marks. A remanent value counts only the part of a film that is polar and switches."], "members": [{"member": "n = 0 (Zr32O64)", "r²SCAN+rVV10": 66.4, "r²SCAN": 67.8, "PBEsol": 66.2, "LDA": 66.1}, {"member": "n = 1 (Zr30Ga2O63)", "r²SCAN+rVV10": 71.6, "r²SCAN": 73.1, "PBEsol": 70.7, "LDA": 71.2}, {"member": "n = 2 (Zr28Ga4O62)", "note": "No value, as the reversed state relaxed to a structure nearer to the tetragonal phase."}], "agreement": {"margin": 0.3, "all methods": {"on_each_member's_sign": {"agree": 2, "disagree": 0}, "on_each_pair's_order": {"agree": 1, "disagree": 0}}, "r²SCAN against r²SCAN+rVV10": {"on_each_member's_sign": {"agree": 2, "disagree": 0}, "on_each_pair's_order": {"agree": 1, "disagree": 0}, "mean_difference": 1.45, "mean_absolute_difference_as_percent_of_the_mean_size": 2.1, "mean_absolute_difference_in_changes_between_members_as_percent_of_their_mean_size": 1.9}, "PBEsol against r²SCAN+rVV10": {"on_each_member's_sign": {"agree": 2, "disagree": 0}, "on_each_pair's_order": {"agree": 1, "disagree": 0}, "mean_difference": -0.55, "mean_absolute_difference_as_percent_of_the_mean_size": 0.8, "mean_absolute_difference_in_changes_between_members_as_percent_of_their_mean_size": 13.5}, "LDA against r²SCAN+rVV10": {"on_each_member's_sign": {"agree": 2, "disagree": 0}, "on_each_pair's_order": {"agree": 1, "disagree": 0}, "mean_difference": -0.35, "mean_absolute_difference_as_percent_of_the_mean_size": 0.5, "mean_absolute_difference_in_changes_between_members_as_percent_of_their_mean_size": 1.9}}}]}